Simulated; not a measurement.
{"material": "amorphous Hf₀.₉La₀.₁O₁.₆₇N₀.₁₉ on GaN", "family": "amorphous insulators on GaN and silicon carbide", "design": {"channel": "GaN", "host": "Hf", "guest": "La", "share": 0.1, "nitrogen": 0.1}, "what": "one cell of amorphous Hf₀.₉La₀.₁O₁.₆₇N₀.₁₉", "formula": "Hf32La3N7O58", "method": "Quenched from the melt with the learned potential PET-MAD, which also gave the vibrations, and relaxed with its cell in r²SCAN (our DFT code). The gap with vibrations is from one snapshot, so its difference from the gap at rest is noisy. A gap is at Γ. It passes over one filled level for every 20 anions, and up to as many empty ones that are spread over fewer than ten atoms. The optical permittivity is from r²SCAN in VASP.", "check_against_measurements": {"summary": "Barriers for holes were compared with 18 photoemission values from three groups, mostly of simple oxides on GaN. A change of insulator within one group's values was 0.63 eV off, against 1.03 eV for predicting no change, but among the metal oxides alone it was hardly better than predicting no change. Barriers for electrons failed the same check (1.6 eV off, no better than no change), and oxynitrides, the interface's own dipole and the other properties are unchecked.", "properties": {"barrier for holes": {"bar": "missed, with an error in a change of 0.63 eV, where 0.5 was allowed and predicting no change gives 1.03", "least_change_taken_as_resolved": "0.65 eV"}}, "failed": {"barrier for electrons": "an error in a change of 1.63 eV, against a bar of 0.50 and 1.60 for predicting no change"}}, "known_limit": "Against 12 measured cases on GaN and SiC, ten of this method's conduction edges were within about 0.8 eV, as often high as low. MgO's was about 3 eV too low, and that of an oxide of Al and Ti 1.5 eV too high. So a change in the barrier for electrons between insulators was no better than predicting none.", "caveats": ["By our own rule, a cell is partly crystallised if its cations' strongest Bragg peak is over half a perfect crystal's. Glassy ones have 0.15 to 0.4 of it, and some lie between.", "The hybrid's gaps of these glasses can miss those of real films by about 2 eV either way. Silica's is 9.9 eV against a measured 8.9 (Afanas'ev and Stesmans, 2000), and MgO's barriers on GaN are 2.3 eV for holes and 0.1 for electrons, against a measured 1.2 and 2.8 (Supardan and colleagues, 2019)."], "quench_ps": 13.8, "partly_crystallised": false, "density_g_cm3": 9.044, "optical_permittivity_zz": 4.622, "gap_ev": {"r2scan": 3.921, "hse06": 4.818, "dielectric_dependent_pbe0": 5.289, "dielectric_dependent_pbe0_with_vibrations": 5.075}, "cations": {"Hf": {"anions_around": 6.188, "median_bond_angstrom": 2.112}, "La": {"anions_around": 8.0, "median_bond_angstrom": 2.559}}, "largest_force_left_ev_angstrom": 0.019, "structure_from_learned_potential": {"lattice_angstrom": [[10.923, 0.0, 0.0], [0.0, 10.923, 0.0], [0.0, 0.0, 10.923]], "sites_fractional": [["La", 0.2849, 0.1418, 0.4517], ["O", 0.5034, 0.9726, 0.9142], ["O", 0.4777, 0.8756, 0.659], ["Hf", 0.5502, 0.0673, 0.2636], ["Hf", 0.4547, 0.3903, 0.308], ["O", 0.308, 0.6719, 0.7737], ["Hf", 0.6698, 0.0921, 0.9078], ["Hf", 0.0792, 0.687, 0.1527], ["O", 0.9191, 0.0512, 0.2721], ["O", 0.7734, 0.7339, 0.27], ["Hf", 0.7219, 0.3245, 0.1666], ["N", 0.5375, 0.3865, 0.1362], ["O", 0.5141, 0.2203, 0.9006], ["Hf", 0.9382, 0.18, 0.4096], ["O", 0.0174, 0.229, 0.5974], ["O", 0.7736, 0.4924, 0.2121], ["O", 0.8763, 0.5616, 0.6209], ["La", 0.3817, 0.7986, 0.3301], ["O", 0.116, 0.7708, 0.5914], ["O", 0.9513, 0.9001, 0.7545], ["Hf", 0.6124, 0.0352, 0.5605], ["Hf", 0.5479, 0.8406, 0.0387], ["O", 0.2628, 0.3523, 0.1474], ["O", 0.7488, 0.8057, 0.0517], ["O", 0.1689, 0.7162, 0.332], ["O", 0.109, 0.2246, 0.352], ["N", 0.187, 0.5917, 0.0136], ["O", 0.3464, 0.1667, 0.7005], ["Hf", 0.0736, 0.9881, 0.1546], ["O", 0.4633, 0.9241, 0.1878], ["Hf", 0.9972, 0.4055, 0.6418], ["O", 0.6261, 0.6338, 0.6662], ["Hf", 0.4998, 0.2732, 0.7158], ["O", 0.5605, 0.6691, 0.1313], ["Hf", 0.6854, 0.3106, 0.4977], ["Hf", 0.2241, 0.538, 0.398], ["Hf", 0.9053, 0.8246, 0.9285], ["La", 0.8969, 0.54, 0.3793], ["O", 0.3068, 0.3716, 0.423], ["Hf", 0.2225, 0.7595, 0.9244], ["O", 0.8057, 0.7083, 0.7999], ["O", 0.382, 0.4355, 0.9481], ["Hf", 0.9512, 0.7333, 0.6631], ["Hf", 0.0872, 0.3249, 0.1923], ["Hf", 0.3036, 0.4942, 0.7958], ["Hf", 0.745, 0.5205, 0.7708], ["O", 0.0804, 0.5087, 0.2593], ["O", 0.6718, 0.368, 0.6791], ["O", 0.1322, 0.4421, 0.7708], ["O", 0.1843, 0.9741, 0.2964], ["O", 0.7298, 0.9224, 0.8626], ["O", 0.0033, 0.3634, 0.0216], ["O", 0.0823, 0.5002, 0.5111], ["N", 0.9304, 0.643, 0.0462], ["O", 0.0452, 0.6916, 0.8264], ["O", 0.9847, 0.8363, 0.2442], ["O", 0.6633, 0.2244, 0.31], ["Hf", 0.9562, 0.0781, 0.6955], ["Hf", 0.8075, 0.9196, 0.1967], ["O", 0.6596, 0.0197, 0.1078], ["N", 0.3678, 0.559, 0.2678], ["Hf", 0.3982, 0.2758, 0.0543], ["O", 0.365, 0.7569, 0.0435], ["N", 0.4226, 0.4388, 0.673], ["O", 0.6008, 0.0978, 0.7285], ["O", 0.5519, 0.7256, 0.8943], ["O", 0.2554, 0.9059, 0.797], ["O", 0.7712, 0.1326, 0.5236], ["O", 0.3035, 0.1268, 0.9949], ["O", 0.7174, 0.8848, 0.5975], ["O", 0.3337, 0.6504, 0.5184], ["O", 0.7668, 0.2248, 0.0192], ["O", 0.0081, 0.0164, 0.5102], ["O", 0.9068, 0.7611, 0.4787], ["O", 0.9035, 0.4273, 0.8061], ["O", 0.0618, 0.1319, 0.8299], ["O", 0.6954, 0.9518, 0.348], ["O", 0.2634, 0.9162, 0.4975], ["Hf", 0.9495, 0.1897, 0.9616], ["Hf", 0.5031, 0.5655, 0.5493], ["O", 0.7086, 0.5111, 0.947], ["O", 0.5294, 0.2145, 0.5368], ["O", 0.9062, 0.9929, 0.0327], ["N", 0.1001, 0.8443, 0.033], ["Hf", 0.6272, 0.8068, 0.7571], ["O", 0.5565, 0.7203, 0.4403], ["Hf", 0.3554, 0.0543, 0.8446], ["Hf", 0.0825, 0.8677, 0.4263], ["Hf", 0.7386, 0.6198, 0.0898], ["Hf", 0.0265, 0.5242, 0.9279], ["N", 0.5869, 0.4525, 0.4275], ["O", 0.8287, 0.1417, 0.8125], ["O", 0.0757, 0.1604, 0.0972], ["O", 0.9026, 0.2991, 0.2564], ["Hf", 0.3027, 0.8081, 0.6398], ["O", 0.8653, 0.357, 0.4859], ["O", 0.4183, 0.1947, 0.2491], ["Hf", 0.4054, 0.5704, 0.0887], ["Hf", 0.7201, 0.7916, 0.4343], ["O", 0.4805, 0.0119, 0.4255]]}, "structure_after_r2scan": {"lattice_angstrom": [[10.841, -0.1, -0.322], [-0.1, 10.981, -0.171], [-0.322, -0.171, 11.047]], "sites_fractional": [["La", 0.279, 0.1414, 0.4753], ["O", 0.5154, 0.9885, 0.9438], ["O", 0.4812, 0.8771, 0.6555], ["Hf", 0.5457, 0.0885, 0.2693], ["Hf", 0.4317, 0.3759, 0.3031], ["O", 0.2917, 0.6747, 0.7767], ["Hf", 0.679, 0.0923, 0.9117], ["Hf", 0.0661, 0.6994, 0.1527], ["O", 0.9284, 0.0686, 0.2621], ["O", 0.7706, 0.6766, 0.2785], ["Hf", 0.7337, 0.2798, 0.1702], ["N", 0.5369, 0.2757, 0.1647], ["O", 0.523, 0.2366, 0.8929], ["Hf", 0.9431, 0.1876, 0.4102], ["O", 0.0222, 0.2336, 0.5949], ["O", 0.7456, 0.4587, 0.1814], ["O", 0.8788, 0.5643, 0.6186], ["La", 0.3864, 0.8183, 0.3396], ["O", 0.1144, 0.778, 0.5977], ["O", 0.9476, 0.9059, 0.754], ["Hf", 0.6145, 0.0234, 0.5762], ["Hf", 0.5327, 0.8303, 0.0343], ["O", 0.2828, 0.3511, 0.1532], ["O", 0.7349, 0.8097, 0.0666], ["O", 0.1647, 0.7248, 0.3322], ["O", 0.1126, 0.2332, 0.3556], ["N", 0.179, 0.6066, 0.0225], ["O", 0.3459, 0.17, 0.6952], ["Hf", 0.0738, 0.9962, 0.1612], ["O", 0.4823, 0.9321, 0.1896], ["Hf", 0.0027, 0.4122, 0.6372], ["O", 0.619, 0.6217, 0.6599], ["Hf", 0.5045, 0.2792, 0.7117], ["O", 0.547, 0.6544, 0.1065], ["Hf", 0.6846, 0.2989, 0.5001], ["Hf", 0.2194, 0.5513, 0.3978], ["Hf", 0.8976, 0.83, 0.9239], ["La", 0.8888, 0.5184, 0.361], ["O", 0.3123, 0.3968, 0.4351], ["Hf", 0.2044, 0.7723, 0.9202], ["O", 0.8039, 0.7093, 0.7939], ["O", 0.3899, 0.4539, 0.9586], ["Hf", 0.9467, 0.7395, 0.6583], ["Hf", 0.0991, 0.3264, 0.1937], ["Hf", 0.3139, 0.502, 0.7953], ["Hf", 0.746, 0.5183, 0.7625], ["O", 0.0811, 0.5104, 0.2534], ["O", 0.676, 0.3609, 0.6793], ["O", 0.1389, 0.4495, 0.7737], ["O", 0.1875, 0.9732, 0.3016], ["O", 0.7281, 0.9171, 0.8629], ["O", 0.0205, 0.3666, 0.0205], ["O", 0.0825, 0.501, 0.5064], ["N", 0.9201, 0.6414, 0.0399], ["O", 0.0401, 0.6968, 0.8285], ["O", 0.9724, 0.8468, 0.2413], ["O", 0.7074, 0.1951, 0.3398], ["Hf", 0.944, 0.081, 0.6831], ["Hf", 0.8025, 0.9487, 0.1843], ["O", 0.6798, 0.0724, 0.1234], ["N", 0.3662, 0.5637, 0.2728], ["Hf", 0.4057, 0.2813, 0.0292], ["O", 0.3511, 0.7712, 0.0498], ["N", 0.4256, 0.4425, 0.6746], ["O", 0.5782, 0.0849, 0.7435], ["O", 0.526, 0.744, 0.8742], ["O", 0.2689, 0.9085, 0.8036], ["O", 0.7804, 0.1208, 0.5607], ["O", 0.3106, 0.1357, 0.9711], ["O", 0.7187, 0.8674, 0.5928], ["O", 0.3342, 0.6589, 0.5222], ["O", 0.7838, 0.2374, 0.0045], ["O", 0.01, 0.0222, 0.5009], ["O", 0.9119, 0.7648, 0.4736], ["O", 0.9072, 0.4283, 0.7995], ["O", 0.0594, 0.1451, 0.8176], ["O", 0.7074, 0.9343, 0.3314], ["O", 0.2638, 0.9171, 0.5068], ["Hf", 0.9604, 0.1917, 0.9516], ["Hf", 0.4972, 0.5558, 0.5309], ["O", 0.6942, 0.5249, 0.9267], ["O", 0.5353, 0.1995, 0.5463], ["O", 0.9024, 0.0038, 0.0238], ["N", 0.0876, 0.8507, 0.0353], ["Hf", 0.6304, 0.794, 0.7483], ["O", 0.559, 0.7103, 0.4348], ["Hf", 0.3813, 0.0563, 0.8332], ["Hf", 0.08, 0.8675, 0.4295], ["Hf", 0.7297, 0.6094, 0.0894], ["Hf", 0.0231, 0.5241, 0.9281], ["N", 0.5818, 0.4313, 0.4227], ["O", 0.8262, 0.1333, 0.8097], ["O", 0.0866, 0.1631, 0.0966], ["O", 0.9135, 0.3096, 0.2579], ["Hf", 0.3037, 0.8054, 0.6448], ["O", 0.8636, 0.3527, 0.4879], ["O", 0.3992, 0.1863, 0.3216], ["Hf", 0.3663, 0.5868, 0.0946], ["Hf", 0.7251, 0.783, 0.4175], ["O", 0.5018, 0.9967, 0.4268]]}, "run_times": ["r²SCAN and HSE06 on the channel's crystal in our DFT code (4 atoms): 11 s on 16 vCPUs (Intel Xeon).", "melt, quench and vibrations of the glass with PET-MAD, 6 runs (100 atoms): 1,601 to 2,308 s each on 4 vCPUs (AMD EPYC).", "r²SCAN relaxation of the glass in our DFT code, 6 runs (100 atoms): 247 to 992 s each on 16 vCPUs (Intel Xeon).", "levels of the glass in our DFT code, once with HSE06 and twice with dielectric-dependent PBE0, 6 runs (100 atoms): 444 to 2,434 s each on 16 vCPUs (AMD EPYC, Intel Xeon).", "melt and quench of the insulator on the channel with PET-MAD, 10 runs (282 atoms): 756 to 1,665 s each on 16 vCPUs (AMD EPYC, Intel Xeon).", "r²SCAN relaxation of the stack in our DFT code, 10 runs (372 atoms): 411 to 921 s each on 16 vCPUs (AMD EPYC, Intel Xeon)."]}